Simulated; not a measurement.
{"formula": "W8Fe", "space_group": "I4/mmm", "property": "magnetic ground state among collinear orders", "method": {"name": "r²SCAN", "program": "dft", "known_error": "On metals of V to Ni other than oxides and halides in our tests, it told rightly whether a magnet has a net moment or is an antiferromagnet in 82 of 96, made strong magnets' net moments 14% too large on average, and gave moments to 13 of 22 that have no magnetic order. Its competing phases and elements may have used any of our builds. Put on one zero, their energies agreed within 0.13 meV per atom in nine of ten, but about one magnetic run in fifty ended in another state."}, "notes": ["The moments are spins alone, and a site's is that within a sphere whose radius is about 0.4 of its atom's shortest bond.", "A label such as W1 counts that element's sites, in the structure's order.", "The values with spin–orbit coupling rest on a further run, with no atom moved and the spins started along c. All the others leave it out.", "r²SCAN puts the magnetic metals Cr, Fe and Co too low in energy beside many of their compounds, so one that has been made can seem unstable, most of all where that element is among its competing phases.", "Plain r²SCAN's moments in the antiferromagnetic metals that we tested were about right where the measured ones are large, but 1 to 2 μB too high where those are about 2 μB or less. Plain r²SCAN also gives moments, small or large, to many metals that have no magnetic order."], "caution": "Some of these results are doubtful; see the notes after them.", "values": {"magnetic_order": "antiferromagnetic", "kind_of_order_is_decided_in_this_method": true, "net_moment_μB_per_formula_unit": 0.0, "site_moments_μB": {"W1": [0.08, -0.08], "W2": [0.05, -0.05], "Fe": [2.74, -2.74]}, "with_spin_orbit": {"sizes_of_spin_moments_μB": {"Fe": 2.72}}, "without_it_on_the_same_k_points": {"sizes_of_spin_moments_μB": {"Fe": 2.73}}, "list_of_orders": [{"order": "the ground state's order (spins opposed in none of the Fe–Fe pairs at 3.15 Å and all at 6.84 Å)", "energy_meV_per_magnetic_atom": -78}, {"order": "spins opposed in half of the Fe–Fe pairs at 3.15 Å and 1/4 at 6.84 Å", "energy_meV_per_magnetic_atom": -38}, {"order": "spins opposed in none of the Fe–Fe pairs at 3.15 Å and half at 6.84 Å", "energy_meV_per_magnetic_atom": -32}, {"order": "spins opposed in half of the Fe–Fe pairs at 3.15 Å and 3/4 at 6.84 Å", "energy_meV_per_magnetic_atom": -27}, {"order": "spins opposed in all of the Fe–Fe pairs at 3.15 Å and half at 6.84 Å", "energy_meV_per_magnetic_atom": -2.6}, {"order": "parallel spins", "energy_meV_per_magnetic_atom": 0}]}, "structure": {"cell": {"a": 9.413, "c": 3.154}, "sites": [["W", "8h", 0.3353, 0.3353, 0], ["W", "8i", 0.3308, 0, 0], ["Fe", "2a", 0, 0, 0]], "relaxed_in": "r²SCAN", "starting_structure": "a calculated one from the Alexandria database"}, "ground_state": {"method": "r²SCAN", "program": "dft", "energy_above_hull_meV_per_atom": 92}, "notes_on_the_results": {"notes": ["By their coarse meshes of k-points, the list's energies can be several meV off.", "Spins are parallel out to 6.31 Å, and opposed in all of the Fe–Fe pairs at 6.84 Å and in all at 8.17 Å. The spins form alternating (100) layers, 4.7 Å apart.", "This is the lowest state found from seven collinear starts. The list's distances and energies, per Fe, are from rougher runs with fewer k-points, on the structure relaxed from parallel spins. With the two compared states relaxed and with the full k-points, this state lies 100 meV per Fe below parallel spins. The list leaves out the state without moments, which lies at +992."]}}